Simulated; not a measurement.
{"formula": "Mn2Co2NiPtGa2", "space_group": "P-4m2", "property": "magnetic moments under pressure", "method": {"name": "r²SCAN, from cells of slightly less and more volume with the shape and atoms relaxed, at 0 K", "program": "dft", "known_error": "In our tests of r²SCAN on three strongly magnetic metals, the net moment's fall with pressure was within 12% of the measured one in two of them, but three times too small in YFe₂, and in 29 crystals whose d ln m/d ln V was 1 or more, another meta-GGA found no magnetic order in half, and typically differed by a factor of two in the rest."}, "notes": ["The values leave out spin–orbit coupling.", "The remaining notes are on the crystal's structure and ground state.", "r²SCAN can give a metal moments that are too large, or that the real one lacks, and can choose the wrong order."], "structure": {"cell": {"a": 4.132, "c": 5.908}, "sites": [["Mn", "2g", 0, 0.5, 0.2384], ["Co", "1a", 0, 0, 0], ["Co", "1c", 0.5, 0.5, 0.5], ["Ni", "1b", 0.5, 0.5, 0], ["Pt", "1d", 0, 0, 0.5], ["Ga", "2g", 0, 0.5, 0.7613]], "relaxed_in": "r²SCAN", "starting_structure": "a calculated one from the Open Quantum Materials Database"}, "values": {"log_moment_slope_with_log_volume": 0.47, "hydrostatic_bulk_modulus_GPa": 177}, "ground_state": {"method": "r²SCAN", "program": "dft", "energy_above_hull_meV_per_atom": 0, "magnetic_order": "ferromagnetic"}, "notes_on_the_results": {"notes": ["With 2% less and more volume (steps of 0.02 in ln V), and the shape and atoms relaxed, in the same magnetic order, the pressure changes by +3.72 and −3.35 GPa, which is a bulk modulus of 177 GPa. Each 1% of volume changes a by 0.33% and c by 0.33%.", "The integral of the spin density's size, which is 1.46 μB per atom, changes by −0.93% when squeezed and by +0.96% when stretched, so d ln m/d ln V is 0.47. The net moment changes by −0.060 and +0.067 μB per formula unit."]}, "run_times": {"this_property": ["r²SCAN relaxation in a fixed cell, 5 runs (8 atoms, 864 k-points, spin-polarised): from 18 s (1 step) to 28 s (4 steps) on 16 vCPUs (AMD EPYC), summing to 1.9 min."]}}